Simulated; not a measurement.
{"formula": "SmBiW2O9", "space_group": "Pnma", "property": "relaxed structure and ground state", "method": {"name": "LDA", "program": "our DFT code", "in_general": "The crystal is relaxed with density functional theory in our DFT code, a plane-wave PAW code, using LDA, the local density approximation, with spin. DFT starts from a learned potential's guess (PET-MAD or PET-OMat) where that lies near the starting structure, and from the starting structure too where the guess goes far. A few collinear magnetic orders are tried wherever a moment survives, and the relaxation keeps the starting symmetry unless such an order lowers it. All this is at 0 K, for perfectly ordered crystals, without zero-point energy, spin–orbit coupling, a Hubbard U or long-range dispersion forces.", "caveats": ["Sm's empty 4f level may really lie below the conduction band, and narrow the gap.", "Holding 4f in the core can leave false steps in formation energy against La and Lu, which keep it in the valence. We haven't measured them in LDA. A frozen 4f shell overstates the lanthanides' contraction. In our r²SCAN tests against measured cells, insulators' volumes were typically 2% too large with Pr or Nd and 1 to 2% too small with Dy to Tm, against 0.5% too large with Y, La or Lu.", "Spin–orbit coupling, which is left out, may narrow this gap. In our tests on 266 insulators with bismuth, pooled over methods from PBE and r²SCAN to hybrids and G₀W₀, it took 0.45 eV off the gap in the median, and up to 1.7.", "Its PAW files were made for PBE, and in tests two programs' LDA formation energies typically differed by 0.01 eV per atom, and by 0.02 in oxides.", "Our PAW files hold the 4f electrons of Sm in the core, as those of a trivalent ion, so its 4f moments and levels are left out unless a method treats that shell by name."]}, "notes": ["Sm is calculated as trivalent, with its 4f electrons held in the core, so their moment and levels are left out. Its PAW file is pslibrary's, regenerated by Quantum ESPRESSO 7.5's atomic code with an added f projector that was set by agreement with VASP.", "Holding 4f in the core can leave false steps in formation energy against La and Lu, which keep it in the valence. We haven't measured them in LDA. A frozen 4f shell overstates the lanthanides' contraction. In our r²SCAN tests against measured cells, insulators' volumes were typically 2% too large with Pr or Nd and 1 to 2% too small with Dy to Tm, against 0.5% too large with Y, La or Lu. Sm's empty 4f level may really lie below the conduction band, and narrow the gap."], "values": {"volume_Å3_per_atom": 13.58, "density_g_per_cm3": 8.19, "formation_energy_eV_per_atom": -2.608, "band_gap_eV": 2.71, "least_direct_gap_eV": 3.02, "magnetic_order_without_4f_moments": "none"}, "structure": {"cell": {"a": 32.197, "b": 5.612, "c": 3.909}, "sites": [["Sm", "4c", 0.1668, 0.25, 0.2354], ["Bi", "4c", 0.0275, 0.25, 0.7813], ["W", "4c", 0.2936, 0.25, 0.2944], ["W", "4c", 0.4221, 0.25, 0.7925], ["O", "4c", 0.2395, 0.25, 0.2276], ["O", "4c", 0.2977, 0.25, 0.7515], ["O", "4c", 0.428, 0.25, 0.2519], ["O", "8d", 0.0284, 0.5199, 0.242], ["O", "8d", 0.1117, 0.502, 0.2381], ["O", "8d", 0.1787, 0.0259, 0.7328]], "relaxed_in": "LDA", "starting_structure": "a measured one from the Crystallography Open Database", "before_relaxation": {"space_group": "Pnma", "cell": {"a": 32.38, "b": 5.664, "c": 3.996}, "sites": [["Sm", "4c", 0.1665, 0.25, 0.236], ["Bi", "4c", 0.0275, 0.25, 0.7956], ["W", "4c", 0.294, 0.25, 0.3001], ["W", "4c", 0.4223, 0.25, 0.7982], ["O", "4c", 0.241, 0.25, 0.225], ["O", "4c", 0.2981, 0.25, 0.74], ["O", "4c", 0.4281, 0.25, 0.238], ["O", "8d", 0.028, 0.5203, 0.2371], ["O", "8d", 0.111, 0.5039, 0.24], ["O", "8d", 0.1787, 0.024, 0.733]]}}, "measured": ["Measured at an unlisted temperature: a = 32.380 Å, b = 5.664 Å and c = 3.996 Å (Li et al., Dalton Transactions, 2011; COD 7016237). The relaxed volume is 3.6% smaller. In the measured cell, the relaxed fractional coordinates put every atom within 0.06 Å of its measured place."], "notes_on_the_results": {"notes": ["Relaxed SmBiW₂O₉: space group Pnma, 52 atoms in the primitive cell, 13.58 Å³ per atom, 8.19 g/cm³", "Neighbours: Sm has 7 O at 2.27 to 2.36 Å [2 more O at 3.03 Å]. Bi has 6 O (2 at 2.22, 2 at 2.35 and 2 at 2.60 Å). W1 has 5 O (4 at 1.76 to 1.80 and 1 at 2.13 Å) [WO₅ trigonal bipyramid]. W2 has 6 O (3 at 1.78 to 1.81 and 3 at 2.06 to 2.12 Å) [WO₆ octahedron, uneven bonds, angles 78 to 103°]. O1 and O5 have 1 W at 1.76 to 1.78 Å and 1 Sm at 2.27 to 2.34 Å. O2 and O3 have 2 W (1 at 1.79 to 1.81 and 1 at 2.12 to 2.13 Å) (169 to 172° apart). O4 has 1 W at 2.06 Å and 3 Bi (1 at 2.22, 1 at 2.35 and 1 at 2.60 Å). O6 has 1 W at 1.80 Å and 2 Sm at 2.35 and 2.36 Å. The shortest Bi–W distance is 3.41 Å, Sm–W 3.53 Å, Bi–Bi 3.73 Å, Sm–Sm 3.91 Å and W–W 3.91 Å.", "DFT ends in this structure both from the starting structure and from a learned potential's guess.", "Formation energy: −2.608 eV per atom, from rhombohedral Sm (space group R-3m), rhombohedral Bi (space group R-3m), bcc W (space group Im-3m) and O₂ molecules.", "Magnetism: no moments survive from a start with parallel spins. Sm's 4f moment is left out, since its 4f electrons are held in the core.", "Band gap (LDA): 2.71 eV, indirect, from a point near k = (0.17, 0.43, 0.48) to Γ. The least direct gap is 3.02 eV, at a point near k = (0, 0.2, 0). Spin–orbit coupling, which is left out, may narrow this gap. In our tests on 266 insulators with bismuth, pooled over methods from PBE and r²SCAN to hybrids and G₀W₀, it took 0.45 eV off the gap in the median, and up to 1.7. Here k is in the reciprocal axes of the conventional cell."]}, "run_times": {"this_calculation": ["The learned potential PET-OMat, first guess at the structure, which DFT may not use (52 atoms): 18 s on 4 vCPUs (AMD EPYC).", "Our DFT code, LDA single point, 3 runs (52 atoms): from 20 s to 46 s (both of those: 20 k-points, spin-polarised) on 16 vCPUs, summing to 94 s.", "Our DFT code, LDA relaxation, 2 runs (52 atoms): 79 s (18 k-points, 9 steps) and 2.5 min (20 k-points, 12 steps) on 16 vCPUs.", "Our DFT code, LDA single point with band energies, 3 runs (52 atoms, 20 k-points): from 20 s (bands at 24 k-points) to 60 s (bands at 51 k-points) on 16 vCPUs, summing to 1.9 min.", "Together these used 1.9 vCPU-hours."]}}